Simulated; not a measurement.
{"formula": "UO2(IO3)2", "space_group": "P2_1/c", "property": "spin–orbit splittings at the band edges", "method": {"name": "r²SCAN with spin–orbit coupling", "program": "dft", "known_error": "In our tests on 11 semiconductors with no atom heavier than tellurium, r²SCAN's split-off energies were typically 5% under the measured ones (in Carrier and Wei, arXiv:cond-mat/0403409), while its gaps are usually too narrow, and its spin splittings have had only one test against measurement (Sakano et al., arXiv:1205.3005)."}, "notes": ["The bands, and so the gap, were made self-consistent with spin–orbit coupling, with no atom moved.", "The crystal has an inversion, which with time reversal keeps every level twofold, so no band's spins are split.", "Coordinates of k are in the reciprocal axes of the conventional cell.", "The remaining notes are on the crystal's structure and ground state.", "Where empty 5f levels set the gap, that in r²SCAN can be far narrower than a hybrid functional's, and we haven't tested it against measurement.", "With spin–orbit coupling a gap in r²SCAN is usually too narrow, so it needn't be nearer the real one than the gap without."], "values": {"r²SCAN_gap_without_the_coupling_eV": 2.61, "r²SCAN_gap_with_the_coupling_eV": 2.28, "valence_top_at": "near k = (0.04, 0, 0.32)", "conduction_bottom_at": "zone-boundary point k = (0.5, 0.5, −0.5)", "valence_spin_splitting_meV": 0, "valence_spin_splitting_coefficient_α_eV_Å": 0, "conduction_spin_splitting_meV": 0, "conduction_spin_splitting_coefficient_α_eV_Å": 0}, "structure": {"cell": {"a": 4.247, "b": 16.581, "c": 5.731, "beta": 117.58}, "sites": [["U", "2a", 0, 0, 0], ["I", "4e", 0.4011, 0.162, 0.7202], ["O", "4e", 0.1635, 0.6306, 0.7439], ["O", "4e", 0.1816, 0.0554, 0.3013], ["O", "4e", 0.4214, 0.0642, 0.8883], ["O", "4e", 0.4443, 0.7261, 0.4964]], "relaxed_in": "r²SCAN", "starting_structure": "a measured one from the Crystallography Open Database"}, "ground_state": {"method": "r²SCAN", "program": "dft", "energy_above_hull_meV_per_atom": 0, "magnetic_order": "none"}, "notes_on_the_results": {"notes": ["Without the coupling, neither edge is a threefold level that lies clear of the other bands, so no split-off energy is given."]}, "run_times": {"this_property": ["r²SCAN+SOC single point with band energies (22 atoms, 24 k-points, with a search for the band edges over many further k-points): 13 min on 16 vCPUs (AMD EPYC)."]}}